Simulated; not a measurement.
{"material": "amorphous Ge₈Te₆₆Se₂₆", "family": "selector and phase-change alloys", "design": {"base": "Te", "second": "Se", "second_percent": 26, "third": "Ge", "third_percent": 8, "fourth": null, "fourth_percent": 0}, "nominal_atomic_percent": {"Ge": 8.0, "Se": 26.0, "Te": 66.0}, "method": "One cell of this glass, which learned potentials quenched from the melt and DFT then relaxed. One cell's values scatter about the glass's. The melts were cooled under a load, which was chosen to bring six trial glasses near their measured densities. So fast a quench leaves more disorder than a real glass has, and the composition may really crystallise or unmix. VASP then calculated the cells in r²SCAN+rVV10 at one k-point, without spin. A cell counts as relaxed if no force is over 0.15 eV/Å. A learned potential proposes how the ions follow a strain or a field, and directions in which it slides are pinned. That can leave one cell's modulus a fifth too high. The moduli are Voigt's averages, an upper bound. Neighbours are counted within 0.4 Å of the sum of their covalent radii but not across four-membered rings, and their means are over the atoms. The mean bond length averages each kind of bond's median. The formation energy is from the elements' crystals and molecules, whose runs had their own cutoff and k-meshes, with no correction. The electrons' responses are plain r²SCAN's. The spectrum is of independent electrons on a finer mesh, with the empty bands raised by HSE06's shift. Tauc's line is fitted where α is 100,000 to 400,000 per cm. The index is at 1550 nm, from that spectrum alone. The index leaves out the defects' absorption, below the Tauc gap or under 0.25 eV in r²SCAN. A nearly gapless cell's index can be a fifth from the others'.", "check_against_measurements": {"summary": "Against measurements on chalcogenide films and glasses, this method's mean error, and its root-mean-square error in a change, were: density 3% low and 4% (32 cases, and 1 with no value); Young's modulus 14% low and 20% (32 cases); index 7% high and 11% (18 cases); dielectric constant κ 4% high and 24% (8 cases, and 2 with no value); Tauc gap 22% low and 29% (27 cases). Over amorphous materials of all sorts, they were 1% high and 2% for 50 bond lengths, and 1% high and 13% for 53 coordination numbers. Between like materials the Tauc gap did no better than predicting no change. There were too few cases to judge dielectric constant κ. No formation energy or thermal conductivity was compared.", "properties": {"density": {"bar": "met", "least_change_taken_as_resolved": "10%"}, "Young's modulus": {"bar": "missed, with an error in a change of 20%, against a bar of 13% and 44% for predicting no change", "least_change_taken_as_resolved": "22%"}, "refractive index": {"bar": "missed, with an error in a change of 11%, against a bar of 3.5% and 22% for predicting no change", "least_change_taken_as_resolved": "13%"}, "mean bond length": {"bar": "missed, with an error in a change of 2.7% among films, against a bar of 2% and 22% for predicting no change", "least_change_taken_as_resolved": "4%"}, "mean coordination number": {"bar": "missed, with an error in a change of 13% (15% among films), against a bar of 10% and 69% for predicting no change", "least_change_taken_as_resolved": "17%"}}, "failed": {"Tauc gap, between like materials": "an error in a change of 29%, against a bar of 9% and 24% for predicting no change"}}, "atoms_in_the_cell": {"Ge": 8, "Se": 26, "Te": 66}, "density_g_per_cm3": 5.401, "mean_coordination": 2.28, "mean_bond_length_angstrom": 2.672, "formation_energy_ev_per_atom": 0.051, "failures": ["It gave no elastic constants. The learned potential, which proposes the ions' moves, kept sliding into other minima."], "structure_from_the_learned_potential": {"cubic_cell_side_angstrom": 15.058, "positions_angstrom": {"Ge": [[5.249, 0.386, 13.871], [4.135, 1.014, 1.676], [9.94, 4.038, 2.874], [7.213, 12.347, 4.093], [6.243, 9.342, 3.631], [3.491, 1.927, 4.561], [7.385, 6.252, 1.798], [7.421, 4.854, 5.33]], "Se": [[6.912, 13.459, 6.219], [11.589, 8.025, 4.646], [14.74, 11.468, 1.211], [8.319, 3.203, 8.602], [8.211, 13.939, 2.773], [10.281, 7.927, 14.042], [5.669, 4.35, 11.848], [9.504, 3.661, 5.182], [3.051, 6.541, 8.233], [5.464, 0.978, 3.648], [4.218, 14.001, 0.457], [2.095, 1.874, 2.614], [6.141, 4.897, 3.292], [8.341, 10.236, 4.386], [0.523, 1.163, 10.157], [12.284, 3.704, 2.462], [14.372, 1.842, 14.825], [7.158, 5.476, 14.605], [6.429, 8.396, 1.449], [5.22, 8.003, 5.232], [5.164, 11.432, 3.261], [5.479, 11.75, 9.453], [8.861, 9.585, 9.808], [9.58, 6.401, 2.593], [4.844, 2.463, 14.987], [3.642, 4.103, 5.517]], "Te": [[9.462, 0.826, 8.139], [13.997, 9.466, 7.079], [3.07, 12.657, 9.906], [0.727, 8.231, 12.579], [0.255, 7.361, 5.85], [7.906, 1.808, 11.636], [3.915, 5.709, 13.018], [10.652, 4.463, 9.07], [0.214, 13.754, 10.962], [5.812, 3.439, 6.824], [1.596, 4.769, 11.619], [14.704, 7.344, 1.607], [8.639, 2.276, 1.48], [0.667, 5.047, 0.15], [11.918, 12.161, 15.054], [2.696, 9.836, 6.922], [2.428, 9.034, 14.708], [0.284, 3.795, 4.63], [1.727, 13.598, 3.71], [6.431, 0.159, 9.966], [1.987, 10.123, 9.568], [9.726, 13.378, 11.624], [14.316, 7.832, 9.761], [13.667, 5.164, 9.569], [11.437, 9.076, 9.78], [12.069, 6.51, 0.21], [10.671, 11.442, 6.48], [11.846, 10.703, 12.163], [2.735, 0.869, 6.829], [12.94, 5.635, 12.616], [11.99, 0.869, 4.89], [7.735, 11.861, 0.178], [14.372, 13.257, 7.448], [2.552, 13.16, 6.376], [2.794, 4.2, 9.237], [4.165, 10.553, 13.266], [14.589, 10.753, 12.318], [11.841, 2.142, 11.513], [10.236, 6.225, 12.027], [8.378, 11.583, 8.154], [7.858, 7.184, 6.544], [3.14, 5.453, 1.323], [14.632, 1.351, 5.826], [13.761, 11.52, 5.073], [1.673, 13.949, 13.378], [1.925, 11.153, 2.462], [14.892, 14.074, 0.426], [13.254, 1.57, 9.194], [4.114, 0.581, 11.461], [11.679, 13.279, 8.3], [12.243, 14.517, 2.576], [13.183, 5.784, 4.946], [11.762, 14.739, 12.859], [7.841, 14.85, 13.596], [6.162, 8.704, 12.75], [8.687, 0.173, 5.485], [10.032, 10.711, 1.293], [12.862, 9.533, 3.04], [9.183, 3.938, 14.313], [2.065, 7.153, 3.276], [8.13, 10.759, 12.672], [5.496, 10.303, 7.214], [4.654, 7.708, 9.935], [12.044, 1.779, 0.641], [6.717, 5.938, 9.992], [10.516, 6.718, 7.375]]}}, "structure_relaxed_by_dft": {"cubic_cell_side_angstrom": 15.035, "positions_angstrom": {"Ge": [[5.347, 0.184, 13.789], [4.33, 0.856, 1.691], [9.975, 4.362, 3.017], [7.19, 12.316, 4.083], [6.23, 9.37, 3.579], [3.534, 1.913, 4.531], [7.233, 6.319, 1.792], [7.275, 4.885, 5.353]], "Se": [[7.003, 13.391, 6.248], [11.739, 7.874, 4.771], [14.594, 11.365, 1.484], [8.328, 3.163, 8.359], [8.144, 13.883, 2.702], [9.799, 7.957, 13.833], [6.168, 3.919, 11.604], [9.476, 3.902, 5.319], [3.078, 6.395, 8.471], [5.573, 0.988, 3.721], [4.499, 13.785, 0.505], [2.24, 1.751, 2.495], [6.038, 4.922, 3.303], [8.365, 10.204, 4.241], [0.706, 1.103, 10.238], [12.328, 4.089, 2.679], [14.536, 1.772, 14.974], [6.972, 5.386, 14.631], [6.195, 8.429, 1.415], [5.287, 8.025, 5.325], [5.064, 11.437, 3.395], [5.434, 11.962, 9.54], [8.553, 9.269, 9.586], [9.41, 6.669, 2.595], [5.094, 2.264, 14.933], [3.573, 4.054, 5.556]], "Te": [[9.697, 0.774, 7.976], [14.287, 9.096, 7.179], [2.9, 12.632, 10.02], [0.613, 8.565, 12.62], [0.592, 7.219, 5.739], [7.904, 2.206, 10.817], [3.619, 6.162, 13.29], [11.167, 4.364, 9.151], [0.134, 13.742, 11.238], [5.774, 3.307, 6.809], [1.642, 4.699, 11.874], [14.704, 7.144, 1.61], [8.774, 2.489, 1.675], [0.023, 4.966, 14.957], [11.949, 11.743, 14.536], [2.635, 9.931, 6.887], [2.131, 9.901, 14.537], [0.323, 3.594, 4.285], [1.854, 13.529, 3.829], [6.394, 14.738, 9.876], [2.204, 9.959, 9.627], [9.404, 13.936, 11.764], [14.075, 7.477, 9.698], [13.972, 4.794, 9.112], [11.033, 8.607, 9.282], [12.075, 7.465, 0.148], [10.905, 11.313, 6.31], [11.559, 10.55, 12.015], [2.632, 0.952, 6.799], [12.693, 5.543, 13.303], [11.903, 0.755, 4.913], [7.836, 12.061, 0.207], [14.286, 13.199, 7.611], [2.345, 13.165, 6.604], [2.917, 4.092, 9.53], [4.195, 10.766, 13.016], [14.23, 10.627, 11.304], [12.139, 2.166, 11.653], [10.108, 6.324, 11.97], [8.402, 11.472, 8.213], [7.506, 7.256, 6.508], [3.174, 4.965, 0.847], [14.554, 1.366, 5.703], [13.655, 11.555, 5.251], [1.664, 13.959, 13.558], [1.584, 10.913, 3.028], [14.849, 14.074, 0.641], [13.433, 1.45, 9.281], [4.241, 0.464, 11.399], [11.452, 13.117, 8.301], [12.121, 14.721, 2.418], [13.339, 5.7, 4.893], [11.785, 14.706, 12.922], [7.962, 0.53, 13.541], [6.183, 8.788, 12.875], [8.681, 0.189, 5.44], [10.104, 10.744, 1.268], [12.786, 9.549, 3.102], [9.177, 4.127, 14.464], [2.41, 6.82, 2.666], [7.942, 10.986, 12.662], [5.491, 10.443, 7.35], [4.747, 7.543, 10.191], [12.137, 2.012, 0.768], [6.844, 5.806, 9.868], [10.562, 6.491, 7.473]]}}, "run_times": ["melt and quench on a learned NEP in LAMMPS, and an anneal on PET-MAD-S 1.6, 6 runs (100 atoms): 818 to 1,130 s each on 4 vCPUs (AMD EPYC).", "r²SCAN+rVV10 relaxation in VASP, 6 runs (100 atoms): 910 to 2,445 s each on 16 vCPUs (AMD EPYC, Intel Xeon).", "a step, with no result, 4 runs: 102 to 162 s each on 16 vCPUs (AMD EPYC).", "r²SCAN+rVV10 elastic constants in VASP, 5 runs (100 atoms): 1,100 to 1,397 s each on 16 vCPUs (AMD EPYC, Intel Xeon).", "HSE06 levels in VASP, 4 runs (100 atoms): 233 to 310 s each on 16 vCPUs (AMD EPYC, Intel Xeon).", "r²SCAN optical spectrum in VASP, 4 runs (100 atoms): 456 to 945 s each on 16 vCPUs (AMD EPYC, Intel Xeon).", "r²SCAN+rVV10 elastic constants in VASP, with no result: 274 s on 16 vCPUs (Intel Xeon)."]}